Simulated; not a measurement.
{"formula": "BaMnN2", "space_group": "Cmce", "property": "magnetic ground state among collinear orders", "method": {"name": "r²SCAN", "program": "dft", "known_error": "On metals of V to Ni other than oxides and halides in our tests, it told rightly whether a magnet has a net moment or is an antiferromagnet in 82 of 96, made strong magnets' net moments 14% too large on average, and gave moments to 13 of 22 that have no magnetic order. Its competing phases and elements may have used any of our builds. Put on one zero, their energies agreed within 0.13 meV per atom in nine of ten, but about one magnetic run in fifty ended in another state."}, "notes": ["The moments are spins alone, and a site's is that within a sphere whose radius is about 0.4 of its atom's shortest bond.", "A label such as N1 counts that element's sites, in the structure's order.", "Plain r²SCAN's moments in the antiferromagnetic metals that we tested were about right where the measured ones are large, but 1 to 2 μB too high where those are about 2 μB or less. Plain r²SCAN also gives moments, small or large, to many metals that have no magnetic order."], "caution": "Some of these results are doubtful; see the notes after them.", "structure": {"cell": {"a": 5.839, "b": 11.382, "c": 7.741}, "sites": [["Ba", "8f", 0, 0.1606, 0.0634], ["Mn", "8f", 0, 0.0529, 0.6371], ["N", "8e", 0.25, 0.3985, 0.25], ["N", "8f", 0, 0.108, 0.4135]], "relaxed_in": "r²SCAN", "starting_structure": "a calculated one from the Materials Project"}, "values": {"magnetic_order": "antiferromagnetic", "kind_of_order_is_decided_in_this_method": true, "net_moment_μB_per_formula_unit": 0.0, "site_moments_μB": {"Mn": [1.93, -1.93], "N1": [0.12, -0.12]}, "list_of_orders": [{"order": "the ground state's order (spins opposed in all of the Mn–Mn pairs at 2.44 Å, none at 3.40 Å and 1/3 at 5.75 Å)", "energy_meV_per_magnetic_atom": -142}, {"order": "spins opposed in all of the Mn–Mn pairs at 2.44 Å, none at 3.40 Å and all at 5.75 Å", "energy_meV_per_magnetic_atom": -142}, {"order": "spins opposed in all of the Mn–Mn pairs at 2.44 Å, all at 3.40 Å and all at 5.75 Å (1.4 μB on Mn)", "energy_meV_per_magnetic_atom": -26}, {"order": "spins opposed in none of the Mn–Mn pairs at 2.44 Å, none at 3.40 Å and 2/3 at 5.75 Å", "energy_meV_per_magnetic_atom": -0.4}, {"order": "parallel spins", "energy_meV_per_magnetic_atom": 0}]}, "ground_state": {"method": "r²SCAN", "program": "dft", "energy_above_hull_meV_per_atom": 0}, "notes_on_the_results": {"notes": ["By their coarse meshes of k-points, the list's energies can be several meV off.", "Spins are opposed in all of the Mn–Mn pairs at 2.44 Å and in none at 3.40 Å. The spins form (010) layers 1.2 to 4.5 Å apart, two up and two down. The pairs that N bridges at over 140° are Mn–N–Mn at 3.40 Å (144°), all parallel.", "This is the lowest state found from 24 collinear starts. The list's distances and energies, per Mn, are from rougher runs with fewer k-points, on one structure close to the final one. With the two compared states relaxed and with the full k-points, this state lies 128 meV per Mn below parallel spins. The list leaves out further states, from +28 up.", "Without a U, r²SCAN may turn an insulating nitride with moments into a metal: in our tests HSE06 opened a gap of over 0.3 eV in 12 of 40 such metals."]}}